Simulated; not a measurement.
{"film": "amorphous In–Zn oxide (In:Zn = 2:1)", "defect": "two H in an oxygen vacancy", "method": "Plane-wave PAW DFT in VASP 6.6.1, with the potentials In_d, Ga_d_GW, Zn, O and H, at 450 eV, in a periodic amorphous cell of about 72 metal atoms, made self-consistent at the one k-point (¼, ¼, ¼). Each run begins with a rough one in PBEsol, which in a charged cell gives a BRMIX warning, as it starts from neutral atoms. Every run is a single point at a structure that r²SCAN relaxed in our DFT code, in a cell that a learned potential had quenched. A defect's structure is a minimum from a search about one site. It needn't be the lowest there, nor its charge the stable one. The cell has one defect for about 100 O, and a uniform background cancels any charge. Its O are matched to the perfect film's by the least movement, which also names any vacant site, and a distance from the defect is from the nearest of that site and its H. r²SCAN and LAK are meta-GGAs, and HSE06 is a screened hybrid. A quadrupole coupling, as NMR sees it, is C_Q = eQV_zz/h, where V_zz is the largest principal value in size of the electric field gradient at the nucleus, with the atoms at rest and no spin. η is that tensor's asymmetry, from 0 to 1, and near 1 the sign of C_Q means little. Q is 2.85783 for ²H, −25.58 for ¹⁷O, 772 for ¹¹⁵In, 107 for ⁷¹Ga and 122 for ⁶⁷Zn, in mb (Pyykkö, Mol. Phys. 116, 1328, 2018), the last good to 8%. The cores are frozen, so their polarisation is left out. The atoms described are any H, any hydroxyl's O, the nearest metal to any H on metal and, where electrons are trapped, the nearby metal or pair of metals whose spheres gain most s electrons in r²SCAN. Beside an H, those must also match the metals that hold the electrons in our DFT code. If that leaves no O or no metal, the most changed one is added, which is that within 4 Å whose 1s level the defect moves most, up or down. In, Ga and Zn count as bonded to O within 2.65, 2.35 and 2.5 Å, and to H within 2.45, 2.2 and 2.25, and H to O within 1.3.", "film's_making": "The film is modelled by 8 cubic, periodic and stoichiometric cells of 168 atoms, with no surface and no hydrogen of their own. A learned potential cooled each from a melt, at 30 K/ps from 1,900 to 700 K, at no pressure. Most compositions were cooled more slowly, but those like this one then tend to crystallise. r²SCAN relaxed the cells to zero pressure, though a cube keeps a shear stress of about 1 GPa, and aged them: it put a vacancy (neutral, and +2) or a proton at each O, or a hydride beside each metal atom, relaxed, undid that and relaxed again, and kept any form that was over 0.04 eV lower with no O–O or metal–metal bond. A wider search can still find lower ones. A sputtered or ALD film isn't made so, and its structure may differ.", "known_errors": "Against PySCF's r²SCAN with all electrons in 11 small molecules, the gradients at In, Ga and Zn were on average 10 to 12% too small with the usual potentials, and 2 to 4% with semicore ones, which free the next s and p shells. With either they were about 4% too small at O, and 3% too large at H. In four cells of amorphous InGaZnO₄, semicore potentials raised In's by 10%, Ga's by 9% and Zn's by 4%. No value here is corrected for that. In five defects' cells with the usual potentials, a cutoff of 600 eV or four k-points moved an element's in r²SCAN by under 1% on average. No larger cell was tried, and no second code has repeated a film.", "lab_check": "Against seven measured couplings of Zn, Ga and O in crystalline oxides and hydroxides, r²SCAN's median miss was 20%, which misses our bar of 15%, LAK's 20% and HSE06's 18%. r²SCAN's were 20 to 26% too small at three Ga, 43% at the one Zn, and up to 17% too large at three O. With semicore potentials, which we tried afterwards, its median miss was 18%. We found none at In or H, or in a film.", "series": "Quadrupole couplings: pairs of H in oxygen vacancies in amorphous In–Zn oxide (In:Zn = 2:1)", "cell": {"name": "cell 2, site 93", "atoms_with_no_defect": "In48 Zn24 O96", "side_Å": 13.0, "film's_density_g/cm³": 6.48}, "charge": "0", "hydrogen_is": "two H on metals", "metals_about_the_vacant_site_in_the_perfect_film": "In4", "atoms_within_4_Å_of_the_defect_or_described_below,_by_their_numbers_in_this_cell,_xyz_in_Å": "the vacant site: 0.27 0.04 -0.07; H 167: 0.00 0.00 0.00; H 168: -1.69 -2.79 -0.88; In 45: 0.10 -2.89 -0.67; In 2: -1.28 -0.44 1.21; In 30: -2.31 -1.61 -2.40; In 0: 0.08 1.52 -1.70; O 86: -3.17 -0.94 -0.48; O 153: 0.52 2.45 0.11; O 133: -3.15 -3.69 -2.67; O 158: -0.22 -1.83 -2.76; O 130: -0.41 -2.37 1.38; O 74: -0.72 -5.15 -0.24; In 47: 2.12 1.47 1.20; O 129: -1.71 0.55 -1.98; In 9: -1.92 -5.32 -1.98; O 145: 1.74 0.72 -2.62; O 135: -0.05 0.18 3.07; O 164: 2.64 -0.60 1.79; In 41: -4.43 -2.24 0.41; O 90: 2.10 -2.41 -0.54; O 154: -2.54 1.27 1.29; O 81: -3.58 -3.77 1.41; O 144: 0.86 -4.22 -2.18; In 26: 1.11 -1.86 2.78; In 13: -1.36 3.14 1.12; O 138: 3.56 1.52 -0.24; In 12: -3.41 1.17 -0.76; O 94: -3.69 -5.92 -0.76; Zn 60: 0.71 -0.42 -3.80; Zn 51: -4.76 -4.72 -2.01; In 4: -2.17 -3.37 2.89; O 115: -2.34 3.00 -0.73; O 155: -1.07 -5.10 -3.95; In 31: 0.35 -3.39 -4.19; In 39: 3.72 0.34 -1.94; O 107: -2.65 -1.21 2.74", "about_this_form": ["This form is a minimum in r²SCAN, but not in HSE06. Relaxing it in HSE06 in our DFT code led to another structure, with a move of 0.8 Å. All values here, HSE06's included, are at r²SCAN's structure."], "nuclei": [{"nucleus": "²H of atom 167", "is": "an H on metal", "neighbours_(and_how_many_O_each_metal_has)": "In at 1.82 Å (5 O), In at 2.28 Å (4 O); nearest O at 2.51 and 2.68 Å", "C_Q_MHz": {"r²SCAN": 0.049, "LAK": 0.051, "HSE06": 0.05}, "η": {"r²SCAN": 0.09, "LAK": 0.09, "HSE06": 0.09}}, {"nucleus": "²H of atom 168", "is": "an H on metal", "neighbours_(and_how_many_O_each_metal_has)": "In at 1.81 Å (5 O), In at 2.02 Å (5 O); nearest O at 2.40 and 2.48 Å", "C_Q_MHz": {"r²SCAN": 0.046, "LAK": 0.048, "HSE06": 0.047}, "η": {"r²SCAN": 0.43, "LAK": 0.41, "HSE06": 0.44}}, {"nucleus": "¹⁷O of atom 158", "is": "the most changed O within 4 Å", "neighbours_(and_how_many_O_each_metal_has)": "Zn at 1.99 Å (4 O), In at 2.13 Å (5 O), In at 2.19 Å (7 O), In at 2.37 Å (5 O)", "from_the_defect_Å": 2.57, "in_the_perfect_film": "Zn at 2.10 Å (4 O), In at 2.12 Å (5 O), In at 2.13 Å (5 O), In at 2.23 Å (6 O)", "moved_from_there_Å": 0.17, "in_the_perfect_film_in_r²SCAN": {"C_Q_MHz": 3.02, "η": 0.56}, "C_Q_MHz": {"r²SCAN": -1.77, "LAK": -1.67, "HSE06": -1.87}, "η": {"r²SCAN": 0.19, "LAK": 0.24, "HSE06": 0.15}}, {"nucleus": "¹¹⁵In of atom 2", "is": "the nearest metal to an H on metal", "neighbours": "O at 2.12, 2.13, 2.19, 2.31 and 2.59 Å; H at 1.82 Å; nearest metal In at 3.19 Å", "from_the_defect_Å": 1.82, "in_the_perfect_film": "O at 2.11, 2.12, 2.13, 2.18, 2.30 and 2.44 Å; nearest metal In at 3.14 Å", "moved_from_there_Å": 0.11, "in_the_perfect_film_in_r²SCAN": {"C_Q_MHz": 301, "η": 0.6}, "C_Q_MHz": {"r²SCAN": 396, "LAK": 393, "HSE06": 412}, "η": {"r²SCAN": 0.3, "LAK": 0.3, "HSE06": 0.29}}, {"nucleus": "¹¹⁵In of atom 45", "is": "the nearest metal to an H on metal", "neighbours": "O at 2.06, 2.15, 2.17, 2.37 and 2.44 Å; H at 1.81 Å; nearest metal Zn at 3.13 Å", "from_the_defect_Å": 1.81, "in_the_perfect_film": "O at 2.04, 2.08, 2.13, 2.17 and 2.24 Å; nearest metal In at 3.14 Å", "moved_from_there_Å": 0.99, "in_the_perfect_film_in_r²SCAN": {"C_Q_MHz": 179, "η": 0.68}, "C_Q_MHz": {"r²SCAN": 378, "LAK": 376, "HSE06": 396}, "η": {"r²SCAN": 0.81, "LAK": 0.82, "HSE06": 0.81}}], "other_atoms_within_4_Å": {"columns": "the atom (and its neighbours), its distance from the defect in Å, C_Q in MHz in the perfect film in r²SCAN, the same here in r²SCAN, LAK and HSE06, and η here in r²SCAN", "rows": ["In 30 (5 O and 1 H, was 5 O) 2.02 -110 -122 -123 -130 0.85", "In 0 (4 O and 1 H, was 5 O) 2.22 -108 186 184 197 0.58", "O 86 (In4) 2.40 1.45 -1.94 -1.73 -2.15 0.86", "O 153 (In4) 2.44 -1.86 -2.20 -2.19 -2.22 0.74", "O 133 (In2Zn2) 2.48 -3.60 -2.76 -2.66 -2.95 0.39", "O 130 (In4, was In3) 2.63 3.93 1.39 1.30 1.51 0.49", "O 74 (In2Zn2, was InZn2) 2.63 -4.97 -3.57 -3.49 -3.76 0.13", "In 47 (5 O) 2.66 113 247 244 257 0.85", "O 129 (In4) 2.68 -1.74 -2.30 -2.15 -2.44 0.16", "In 9 (5 O) 2.77 -138 117 116 123 0.62", "O 145 (In2Zn) 3.02 4.81 5.01 4.55 5.31 0.78", "O 135 (In4) 3.07 2.20 -2.31 -2.20 -2.47 0.72", "O 164 (In4) 3.08 -1.94 -2.18 -2.08 -2.28 0.47", "In 41 (4 O) 3.08 -205 -232 -229 -245 0.12", "O 90 (In3, was In4) 3.09 -2.02 3.77 3.33 4.12 0.93", "O 154 (In4) 3.12 1.63 1.93 1.90 1.95 0.74", "O 81 (In3) 3.13 5.31 5.55 5.09 5.89 0.32", "O 144 (In3Zn) 3.20 -0.90 -1.36 -1.33 -1.33 0.48", "In 26 (6 O) 3.52 218 -230 -229 -244 0.88", "In 13 (5 O) 3.60 282 360 356 380 0.46", "O 138 (In2Zn) 3.61 5.17 5.14 4.82 5.40 0.08", "In 12 (6 O) 3.68 66 -75 -76 -78 0.67", "O 94 (In3Zn) 3.71 3.02 2.66 2.49 2.80 0.93", "Zn 60 (4 O) 3.79 19.6 -11.2 -11.3 -11.7 0.32", "Zn 51 (4 O) 3.80 -17.6 -15.0 -15.2 -15.3 0.49", "In 4 (6 O) 3.85 -277 -262 -259 -276 0.72", "O 115 (In3) 3.87 2.65 2.58 2.34 2.80 0.63", "O 155 (In3Zn) 3.90 2.30 -2.85 -2.67 -3.03 0.26", "In 31 (7 O, was 6 O) 3.93 -208 -171 -170 -179 0.09", "In 39 (5 O, was 6 O) 3.93 189 191 188 200 0.78", "O 107 (In4) 4.00 1.81 1.90 1.77 1.99 0.75"]}, "run_times": ["r²SCAN ground state, with core levels and field gradients, in VASP, 2 runs (168 to 169 atoms): 671 to 731 s each on 16 vCPUs (AMD EPYC, Intel Xeon).", "LAK ground state, with core levels and field gradients, in VASP (169 atoms): 797 s on 16 vCPUs (AMD EPYC).", "HSE06 ground state, with core levels and field gradients, in VASP (169 atoms): 1,938 s on 16 vCPUs (AMD EPYC)."]}